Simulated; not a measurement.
{"formula": "Th3Si2", "space_group": "P4/mbm", "property": "surface energy and work function", "of": {"face": "(1 1 0)", "terminations": ["Th, with 2 Th at 0.77 Å beneath it as cut", "Si, with Th2Si2 at 1.25 Å beneath it as cut"]}, "method": {"name": "r²SCAN on a slab", "program": "dft", "known_error": "In our r²SCAN tests, work functions were 0.2 eV too low on average and up to 0.7 (37 faces of 16 crystals), and five elements' mean surface energies within 21% of measurement; compounds' are untested."}, "notes": ["The surface stress is rough: in our test on one face of a metal, it went from 0.8 to 1.9 N/m with the mesh and the thickness.", "The cut breaks 21.6 Th–Si (3.10 to 3.17 Å) and 10.8 Th–Th (3.56 to 4.02 Å) bonds per nm², for the two new faces together.", "The slab's two sides differ, so its energy and stress are their means, and any pair of numbers is in the order of the terminations.", "The slab is bare and stoichiometric. A learned potential (PET-OMat) chose its cut and starting positions, from which r²SCAN relaxed it, with its middle held. A reconstruction may have been missed, and no other thickness was tried.", "The values leave out spin–orbit coupling."], "values": {"mean_surface_energy_J_per_m2": 1.5, "work_function_eV": [3.33, 4.06], "mean_tensile_surface_stress_averaged_over_directions_N_per_m": 1.5, "outer_atoms_move_out_from_slab_middle_A": [{"Th": -0.19}, {"Si": -0.16}]}, "structure": {"cell": {"a": 7.856, "c": 4.167}, "sites": [["Th", "2a", 0, 0, 0], ["Th", "4h", 0.1807, 0.6807, 0.5], ["Si", "4g", 0.3877, 0.8877, 0]], "relaxed_in": "r²SCAN", "starting_structure": "a calculated one from the Materials Project", "slab": {"atoms": 30, "thickness_A": 16.7, "surface_cell": {"a": 4.17, "b": 11.11, "gamma": 90.0}}}, "ground_state": {"method": "r²SCAN", "program": "dft", "energy_above_hull_meV_per_atom": 0, "magnetic_order": "none"}, "notes_on_the_results": {"notes": ["Another cut of this face gives 1.54 J/m²."]}, "run_times": {"this_property": ["The learned potential PET-OMat, first guess at the structure, which DFT may not use (10 atoms): 8 s on 4 vCPUs (AMD EPYC).", "The learned potential PET-OMat, screening and relaxations of candidate slabs, 3 runs (at most 112 atoms): from 35 s (1 face) to 2.5 min (11 faces) on 16 vCPUs (AMD EPYC), summing to 3.8 min.", "r²SCAN relaxation in a fixed cell (40 atoms, 20 k-points, cell with vacuum, 5 steps): 5 s on one H100 GPU.", "r²SCAN single point, 4 runs: from 32 s (10 atoms, 780 k-points) to 2.8 min (40 atoms, 35 k-points, cell with vacuum) on 4 vCPUs, summing to 5.0 min.", "r²SCAN relaxation in a fixed cell, 4 runs (cell with vacuum, 5 steps): from 32 s (20 atoms, 45 k-points) to 70 s (30 atoms, 36 k-points) on 16 vCPUs (AMD EPYC), summing to 3.7 min.", "r²SCAN single point, 5 runs: from 26 s (20 atoms, 468 k-points) to 58 s (40 atoms, 52 k-points, cell with vacuum) on 16 vCPUs (AMD EPYC), summing to 3.7 min.", "Together these used 3.3 vCPU-hours and 5 s of an H100.", "These runs were for 5 cuts of its faces together."]}}